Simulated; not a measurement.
{"material": "amorphous Zr₆₇Hf₃₃ oxynitride with 38% N", "family": "amorphous high-κ oxides", "design": {"base": "Zr", "second": "Hf", "second_percent": 33, "third": null, "third_percent": 0, "fourth": null, "fourth_percent": 0, "nitrogen": 38}, "nominal_atomic_percent": {"Hf": 12.31, "N": 23.82, "O": 38.87, "Zr": 24.99}, "method": "One cell of this glass, which learned potentials quenched from the melt and DFT then relaxed. One cell's values scatter about the glass's. Springs kept the hot anions from pairing. So fast a quench leaves more disorder than a real glass has, and the composition may really crystallise or unmix. VASP then calculated the cells in r²SCAN+rVV10 at one k-point, without spin. A cell counts as relaxed if no force is over 0.15 eV/Å. A learned potential proposes how the ions follow a strain or a field, and directions in which it slides are pinned. That can leave one cell's modulus a fifth too high. The moduli are Voigt's averages, an upper bound. Neighbours are counted within 1.32 times the cation's usual distance to its three nearest anions, and their means are over the cations. The mean bond length averages each kind of bond's median. The formation energy is from the elements' crystals and molecules, whose runs had their own cutoff and k-meshes, with no correction. The electrons' responses are plain r²SCAN's. The spectrum is of independent electrons on a finer mesh, with the empty bands raised by HSE06's shift. Tauc's line is fitted where α is 30,000 to 200,000 per cm, and no gap is given where it ends well below the cells' lowest transitions. The index is at 633 nm, from ε∞ in a finite field, with that spectrum's dispersion.", "check_against_measurements": {"summary": "Against measurements on dense films and bulk glasses of oxides and oxynitrides, this method's mean error, and its root-mean-square error in a change, were: density 1% low and 5% (45 cases); Young's modulus 18% low and 21% (29 cases); index 1% high and 3% (34 cases); dielectric constant κ 3% low and 37% (76 cases); Tauc gap 13% low and 23% (31 cases, and 1 with no value). Over amorphous materials of all sorts, they were 1% high and 2% for 50 bond lengths, and 1% high and 13% for 53 coordination numbers. No formation energy or thermal conductivity was compared.", "properties": {"density": {"bar": "met", "least_change_taken_as_resolved": "12%"}, "Young's modulus": {"bar": "missed, with an error in a change of 21% (23% among films), against a bar of 11% and 64% for predicting no change", "least_change_taken_as_resolved": "26%"}, "refractive index": {"bar": "missed, with an error in a change of 4.1% among films, against a bar of 3.5% and 19% for predicting no change", "least_change_taken_as_resolved": "7%"}, "dielectric constant κ": {"bar": "missed, with an error in a change of 37% (45% among films), against a bar of 15% and 90% for predicting no change", "least_change_taken_as_resolved": "57%"}, "Tauc gap": {"bar": "missed, with an error in a change of 23%, against a bar of 9% and 39% for predicting no change", "least_change_taken_as_resolved": "26%"}, "mean bond length": {"bar": "missed, with an error in a change of 2.7% among films, against a bar of 2% and 22% for predicting no change", "least_change_taken_as_resolved": "4%"}, "mean coordination number": {"bar": "missed, with an error in a change of 13% (15% among films), against a bar of 10% and 69% for predicting no change", "least_change_taken_as_resolved": "17%"}}}, "known_limit": "In the comparison with measurements, five of nine films with much La or Zr had a calculated κ of 1.6 to 1.8 times the measured one, though two of LaLuO₃ had a third too little. So a rise in κ that comes from adding either may not be real.", "atoms_in_the_cell": {"Hf": 13, "N": 24, "O": 40, "Zr": 25}, "density_g_per_cm3": 6.993, "youngs_modulus_gpa": 158.277, "mean_coordination": 6.053, "mean_bond_length_angstrom": 2.147, "formation_energy_ev_per_atom": -2.856, "bulk_modulus_gpa": 143.18, "shear_modulus_gpa": 60.147, "failures": [], "structure_from_the_learned_potential": {"cubic_cell_side_angstrom": 10.979, "positions_angstrom": {"Hf": [[6.903, 1.354, 5.042], [6.296, 7.006, 2.633], [3.659, 9.563, 2.495], [8.322, 9.108, 8.412], [6.429, 6.309, 7.329], [10.181, 10.058, 10.969], [3.139, 4.605, 0.968], [9.739, 0.431, 5.588], [3.366, 6.436, 3.605], [3.452, 2.353, 9.658], [2.041, 0.265, 7.273], [9.336, 8.006, 5.465], [8.968, 3.69, 5.535]], "N": [[10.553, 3.015, 2.081], [10.328, 3.376, 8.598], [10.34, 1.462, 10.695], [4.336, 6.505, 1.671], [5.975, 10.878, 6.053], [1.817, 3.151, 0.107], [8.652, 9.674, 6.437], [4.654, 0.773, 10.236], [8.395, 0.601, 3.837], [4.584, 3.955, 10.334], [8.347, 1.872, 6.42], [1.851, 5.321, 2.644], [2.164, 6.565, 7.92], [7.77, 8.268, 3.587], [5.128, 2.585, 4.7], [0.091, 0.984, 7.179], [7.835, 5.0, 9.65], [7.252, 1.741, 9.271], [6.682, 2.267, 1.4], [2.101, 4.361, 5.47], [2.7, 7.405, 5.364], [5.282, 7.912, 6.656], [8.057, 10.617, 0.974], [2.827, 10.474, 4.145]], "O": [[6.687, 7.466, 0.609], [10.063, 4.938, 3.969], [4.907, 0.292, 2.565], [4.512, 2.105, 7.822], [9.402, 8.299, 10.142], [0.119, 7.306, 4.464], [10.534, 0.17, 1.87], [4.586, 9.364, 0.608], [9.463, 10.567, 9.107], [10.251, 8.686, 1.728], [2.87, 6.031, 10.444], [10.462, 9.764, 4.479], [10.679, 5.81, 9.783], [8.744, 3.49, 0.442], [10.698, 2.523, 5.085], [5.261, 5.585, 3.935], [7.064, 5.192, 1.993], [10.3, 7.135, 7.074], [4.036, 3.277, 2.264], [7.9, 4.807, 6.802], [2.587, 1.687, 5.935], [2.404, 10.839, 1.156], [3.213, 8.341, 9.565], [0.95, 9.454, 10.054], [7.958, 7.118, 8.496], [2.495, 3.576, 8.117], [10.573, 4.702, 6.496], [9.643, 6.02, 1.34], [5.226, 6.57, 9.077], [6.598, 9.773, 8.992], [1.204, 7.265, 0.66], [1.855, 2.047, 3.107], [7.756, 3.465, 3.943], [3.768, 10.267, 7.995], [1.599, 9.39, 6.715], [2.19, 8.143, 2.864], [7.592, 7.153, 5.855], [2.072, 0.849, 9.223], [4.898, 4.901, 7.078], [4.992, 8.395, 3.606]], "Zr": [[3.413, 8.248, 7.286], [5.816, 3.727, 2.971], [8.971, 4.408, 2.376], [3.068, 10.268, 10.213], [1.043, 1.467, 1.29], [10.736, 3.643, 10.599], [8.9, 1.578, 1.387], [0.273, 6.994, 2.294], [3.591, 1.353, 3.814], [9.275, 1.558, 8.646], [0.867, 3.767, 3.671], [5.767, 0.475, 8.225], [6.776, 3.384, 10.411], [1.168, 7.387, 9.743], [8.881, 9.822, 2.81], [6.37, 8.966, 5.335], [1.176, 6.198, 6.153], [4.668, 7.417, 10.867], [8.348, 6.629, 10.747], [0.748, 3.013, 6.935], [9.42, 5.395, 8.16], [3.659, 5.25, 8.753], [1.493, 9.039, 4.67], [6.059, 0.396, 0.797], [3.905, 3.336, 6.243]]}}, "structure_relaxed_by_dft": {"cubic_cell_side_angstrom": 10.981, "positions_angstrom": {"Hf": [[6.975, 1.344, 5.012], [6.263, 6.952, 2.632], [3.61, 9.569, 2.493], [8.497, 8.988, 8.283], [6.395, 6.39, 7.42], [10.16, 10.066, 10.965], [3.111, 4.577, 0.966], [9.92, 0.545, 5.461], [3.362, 6.403, 3.672], [3.474, 2.312, 9.652], [2.176, 0.322, 7.209], [9.364, 8.235, 5.487], [8.981, 3.791, 5.495]], "N": [[10.568, 2.982, 2.124], [10.253, 3.324, 8.547], [10.337, 1.403, 10.731], [4.338, 6.433, 1.685], [6.021, 10.856, 6.019], [1.813, 3.075, 0.116], [9.132, 9.971, 6.54], [4.681, 0.716, 10.216], [8.432, 0.634, 3.736], [4.561, 3.943, 10.322], [8.423, 1.941, 6.34], [1.83, 5.358, 2.61], [2.072, 6.577, 7.943], [7.736, 8.227, 3.791], [5.206, 2.57, 4.692], [0.226, 1.048, 7.123], [7.844, 4.926, 9.702], [7.239, 1.735, 9.145], [6.649, 2.223, 1.382], [2.157, 4.439, 5.445], [2.62, 7.415, 5.364], [5.1, 7.703, 6.493], [8.006, 10.584, 0.985], [2.866, 10.467, 4.199]], "O": [[6.684, 7.452, 0.64], [10.093, 4.955, 3.965], [4.92, 0.235, 2.62], [4.448, 2.003, 7.773], [9.627, 8.212, 10.046], [0.053, 7.36, 4.493], [10.523, 0.111, 1.874], [4.545, 9.324, 0.627], [9.327, 10.566, 9.202], [10.115, 8.635, 1.691], [2.821, 5.991, 10.467], [10.491, 9.819, 4.352], [10.647, 5.756, 9.78], [8.726, 3.418, 0.505], [10.73, 2.617, 5.083], [5.273, 5.556, 3.945], [7.092, 5.183, 2.011], [10.191, 7.223, 7.13], [4.027, 3.282, 2.295], [7.905, 5.081, 6.635], [2.648, 1.764, 5.847], [2.419, 10.824, 1.185], [3.146, 8.312, 9.597], [0.946, 9.536, 10.07], [7.937, 7.048, 8.707], [2.508, 3.563, 8.113], [10.568, 4.744, 6.529], [9.701, 6.006, 1.325], [5.165, 6.614, 9.063], [6.717, 9.671, 8.76], [1.207, 7.368, 0.656], [1.871, 2.025, 3.138], [7.797, 3.44, 3.899], [3.809, 10.204, 8.003], [1.63, 9.448, 6.717], [2.165, 8.151, 2.891], [7.603, 7.874, 6.46], [2.106, 0.825, 9.18], [4.975, 4.847, 7.181], [4.923, 8.318, 3.563]], "Zr": [[3.349, 8.221, 7.317], [5.84, 3.703, 2.945], [9.017, 4.424, 2.357], [3.013, 10.234, 10.21], [1.027, 1.43, 1.351], [10.699, 3.469, 10.57], [8.858, 1.534, 1.489], [0.3, 7.017, 2.293], [3.613, 1.357, 3.851], [9.241, 1.469, 8.473], [0.903, 3.772, 3.659], [5.781, 0.376, 8.216], [6.768, 3.316, 10.368], [1.005, 7.426, 9.743], [8.809, 9.769, 2.781], [6.171, 8.931, 5.306], [1.113, 6.228, 6.144], [4.613, 7.387, 10.896], [8.369, 6.635, 10.759], [0.781, 3.06, 6.946], [9.388, 5.378, 8.195], [3.596, 5.257, 8.762], [1.481, 9.066, 4.681], [6.004, 0.346, 0.837], [3.991, 3.366, 6.235]]}}, "run_times": ["melt and quench on the learned potential PET-MAD-S 1.6 (with VASP's single points, to correct its pressure), 6 runs (99 to 102 atoms): 8,343 to 12,632 s each on 4 vCPUs (AMD EPYC).", "r²SCAN+rVV10 relaxation in VASP, 6 runs (99 to 102 atoms): 433 to 1,970 s each on 16 vCPUs (AMD EPYC, Intel Xeon).", "r²SCAN response to a field in VASP, 4 runs (99 to 102 atoms): 1,066 to 2,966 s each on 16 vCPUs (AMD EPYC, Intel Xeon).", "r²SCAN+rVV10 force constants in VASP, 4 runs (99 to 102 atoms): 770 to 927 s each on 16 vCPUs (AMD EPYC).", "r²SCAN+rVV10 elastic constants in VASP, 6 runs (99 to 102 atoms): 806 to 2,404 s each on 16 vCPUs (AMD EPYC, Intel Xeon).", "HSE06 levels in VASP, 4 runs (99 to 102 atoms): 327 to 380 s each on 16 vCPUs (AMD EPYC).", "r²SCAN optical spectrum in VASP, 4 runs (99 to 102 atoms): 482 to 1,195 s each on 16 vCPUs (AMD EPYC, Intel Xeon)."]}